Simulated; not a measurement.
{"formula": "C2H6N4O4PRb", "space_group": "Fdd2", "property": "electric field gradients and quadrupole couplings", "method": {"name": "r²SCAN+rVV10", "program": "dft", "known_error": "In our tests on 74 crystals, 83 quadrupole couplings of various elements lay typically 10% from the measured ones, and within 25% four times in five, though small ones can be far off."}, "notes": ["The gradients are for atoms at rest. Vzz is the tensor's principal value of largest size. A coupling is the size of eQVzz/h, for the isotope's tabulated quadrupole moment Q (Stone, IAEA, INDC(NDS)-0833, 2021). A site's number counts its element's sites in the structure's order.", "Our tests had no ²H, and no ¹⁴N in a molecule. Where water or a CH₃, NH₃ or NH₄ group turns, a measured coupling is an average, and can be far smaller.", "The remaining notes are on the crystal's structure and ground state.", "The gap in r²SCAN+rVV10 is typically 20 to 30% too narrow, by our tests."], "caution": "Some of these results are doubtful; see the notes after them.", "structure": {"cell": {"a": 10.609, "b": 12.538, "c": 11.061}, "sites": [["Rb", "8a", 0, 0, -0.0008], ["C", "16b", 0.0845, 0.1375, 0.7157], ["P", "8a", 0, 0, 0.3196], ["O", "16b", 0.0129, 0.3608, 0.2801], ["O", "16b", 0.0295, 0.1008, 0.253], ["N", "16b", 0.0984, 0.2978, 0.9512], ["N", "16b", 0.1247, 0.229, 0.6607], ["H", "16b", 0.0312, 0.2929, 0.8866], ["H", "16b", 0.0715, 0.2941, 0.6839], ["H", "16b", 0.1113, 0.4792, 0.2317]], "relaxed_in": "r²SCAN+rVV10", "starting_structure": "a calculated one from the Materials Project"}, "values": {"sites": {"Rb": {"Vzz_1e21_V_per_m2": -2.65, "asymmetry": 0.46, "isotope": "87Rb", "quadrupole_coupling_size_MHz": 8.56, "highest_NQR_line_MHz": 4.43}, "C": {"Vzz_1e21_V_per_m2": 2.88, "asymmetry": 0.27}, "P": {"Vzz_1e21_V_per_m2": -5.57, "asymmetry": 0.45}, "O1": {"Vzz_1e21_V_per_m2": -12.6, "asymmetry": 0.88, "isotope": "17O", "quadrupole_coupling_size_MHz": 7.77, "highest_NQR_line_MHz": 2.1}, "O2": {"Vzz_1e21_V_per_m2": 7.36, "asymmetry": 0.23, "isotope": "17O", "quadrupole_coupling_size_MHz": 4.56, "highest_NQR_line_MHz": 1.35}, "N1": {"Vzz_1e21_V_per_m2": -7.36, "asymmetry": 0.32, "Vzz_axis": "at 82° to the line to its nearest atom, an H", "isotope": "14N", "quadrupole_coupling_size_MHz": 3.64, "highest_NQR_line_MHz": 3.02}, "N2": {"Vzz_1e21_V_per_m2": -7.59, "asymmetry": 0.38, "Vzz_axis": "at 89° to the line to its nearest atom, an H", "isotope": "14N", "quadrupole_coupling_size_MHz": 3.75, "highest_NQR_line_MHz": 3.17}, "H1": {"Vzz_1e21_V_per_m2": 3.48, "asymmetry": 0.14, "isotope": "2H", "quadrupole_coupling_size_MHz": 0.241, "highest_NQR_line_MHz": 0.189}, "H2": {"Vzz_1e21_V_per_m2": 2.97, "asymmetry": 0.2, "isotope": "2H", "quadrupole_coupling_size_MHz": 0.205, "highest_NQR_line_MHz": 0.164}, "H3": {"Vzz_1e21_V_per_m2": 3.14, "asymmetry": 0.18, "isotope": "2H", "quadrupole_coupling_size_MHz": 0.217, "highest_NQR_line_MHz": 0.173}}}, "ground_state": {"method": "r²SCAN+rVV10", "program": "dft", "energy_above_hull_meV_per_atom": 21, "magnetic_order": "none"}, "notes_on_the_results": {"notes": ["By Löwdin's projections, N1's p orbital along the axis of Vzz holds 1.68 electrons, and the two across it 1.29 each on average; N2's p orbital along the axis of Vzz holds 1.68 electrons, and the two across it 1.31 each on average. These counts move charge from anions to cations, so they compare only between sites with like neighbours, and to about 0.03 electron. In our tests such counts followed large changes of a gradient, but not always those of about 10%.", "Where the asymmetry is near 1, Vzz's sign and axis say little."]}, "run_times": {"this_property": ["r²SCAN+rVV10 single point with electric field gradients (36 atoms, 5×5×5 k-mesh): 14 s on 16 vCPUs (AMD EPYC).", "r²SCAN+rVV10 single point (36 atoms, 5×5×5 k-mesh): 19 s on 16 vCPUs (AMD EPYC).", "Together these used 8.8 vCPU-minutes."]}}